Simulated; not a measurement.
{"formula": "CaMg2N2", "space_group": "P-3m1", "property": "point defect", "of": {"defect": "Co on Mg's site"}, "method": {"name": "r²SCAN supercell at one k-point, searched from several starting structures in PBEsol, relaxed in VASP, given its energies by single points in our DFT code, corrected for its size, and set against HSE06's band edges", "program": "VASP 6.6.1 for the supercells' structures, with our DFT code for their energies, our DFT code for the band edges and the permittivity, and pydefect 0.10.1 for the correction", "known_error": "Twenty-nine levels of Ti to Cu, nearly all in tetrahedral semiconductors, were 0.2 eV from measured ones on average, but both in gaps of over 3.5 eV were 0.8 too high; formation energies were 0.5 eV off for Schottky and Frenkel pairs, nearly all in halides, and a like calculation of neutral oxygen vacancies was 0.8 eV off. All those tests but the oxygen vacancies' had VASP's energies for the supercells, and not our DFT code's. The cells weren't relaxed again in our DFT code, which would usually change the energies only slightly. A capture's relaxation and emission peak are more sensitive to that."}, "notes": ["Charges from +3 to −3 were calculated, in a supercell of 90 atoms whose images lie 10.6 Å apart. There, at one mean-value k-point, away from Γ, VASP relaxed 37 defect structures with PBEsol, and then, with r²SCAN, the best at each charge that the defect held. A relaxation stops, often at its first step in the second functional, once it is predicted to gain under 4 meV more in the first or 8 meV in the second, and that gain is counted. One that runs out of steps may have up to 50 meV left. The size correction (after Kumagai and Oba) uses a static permittivity of 13 to 21 by axis.", "Aligned by the mean electrostatic potential, HSE06's valence-band top lies 0.53 eV below r²SCAN's, and its conduction-band bottom 0.04 eV below r²SCAN's, whose gap is 2.77 eV with the supercell's settings. Unless it is said below, a deep level stays put while those edges move, so its depth changes by that edge's shift.", "Where Co has a partly filled d or f shell, its levels are less sure, since r²SCAN misplaces such a shell.", "The remaining notes are on the crystal's structure and ground state.", "The gap in r²SCAN is typically 20 to 30% too narrow, by our tests."], "caution": "Some of these results are doubtful; see the notes after them.", "values": {"host_band_gap_eV": 3.25, "stable_charges": [2, 1, 0, -1], "transition_levels": [{"charges": "+2/+1", "above_valence_band_eV": 0.75, "below_conduction_band_eV": 2.5}, {"charges": "+1/0", "above_valence_band_eV": 0.92, "below_conduction_band_eV": 2.34}, {"charges": "0/-1", "above_valence_band_eV": 2.51, "below_conduction_band_eV": 0.75}], "formation_energy_with_fermi_level_at_valence_band_top_eV": {"+3": -0.38, "+2": -0.6, "+1": 0.15, "0": 1.06, "-1": 3.57, "-2": 7.21}, "formation_energy_with_fermi_level_in_mid_gap_eV": 1.06, "growth_for_these_energies": {"favours_the_defect": "most", "chemical_potentials_from_elements_at_0_K_eV": {"Co": 0.0, "Mg": -0.87}, "in_equilibrium_with": ["elemental Co", "N₂ gas at 1000 K and 1 bar", "solid CaCoN (structure by analogy)"]}, "unpaired_electrons": {"+2": 5, "+1": 4, "0": 3, "-1": 2}, "capture_of_a_carrier": {"charge_before": 1, "captures": "electron", "zero_phonon_line_eV": 2.34, "relaxation_energy_eV": null, "mean_phonon_energy_meV": null, "huang_rhys_factor": null, "classical_barrier_to_nonradiative_capture_eV": null, "emission_peak_if_radiative_eV": null, "emission_width_at_300_K_eV": null}}, "structure": {"cell": {"a": 3.53, "c": 6.056}, "sites": [["Ca", "1a", 0, 0, 0], ["Mg", "2d", "1/3", "2/3", 0.3598], ["N", "2d", "1/3", "2/3", 0.7331]], "relaxed_in": "r²SCAN", "starting_structure": "a calculated one from the Materials Project"}, "ground_state": {"method": "r²SCAN", "program": "our DFT code", "energy_above_hull_meV_per_atom": 0, "magnetic_order": "none"}, "notes_on_the_results": {"notes": ["The formation energies and levels are from single points in our DFT code with r²SCAN, at the same k-point, on the structures that VASP relaxed: the perfect cell's and the defect's at charges of +3, +2, +1, 0, −1, −2 and −3. The elements' energies are our DFT code's too, as the chemical potentials are. The structures, the spins, the orbitals that decide which states count and the relaxation that follows a capture are VASP's. So are r²SCAN's own gap and band edges above.", "At a charge of +1, with four unpaired electrons and 74% of the atoms' spin on one Co, it has 3 N at 1.90 Å, where Mg had 4 N at 2.11 to 2.26 Å (of which 1 N is now 2.86 Å away), and lies 0.3 Å off the site. At a charge of 0, with three unpaired electrons and 86% of the atoms' spin on one Co, it has 4 N at 2.05 to 2.38 Å, where Mg had 4 N at 2.11 to 2.26 Å. At a charge of +2, with five unpaired electrons and 66% of the atoms' spin on one Co, it has 4 N at 1.95 to 2.01 Å, where Mg had 4 N at 2.11 to 2.26 Å. At a charge of −1, with two unpaired electrons and 92% of the atoms' spin on one Co, it has 3 N at 2.08 Å, where Mg had 4 N at 2.11 to 2.26 Å (of which 1 N is now 2.85 Å away), and lies 0.3 Å off the site.", "At a charge of +1 the defect can capture an electron from the conduction-band bottom, which frees 2.34 eV. The energy that the atoms then give to phonons is too sensitive to the small forces that were left on the initial structure, so it isn't given, and nor is what follows from it. Any error in HSE06's gap passes into these energies. Transitions within Co's own d or f shells weren't calculated.", "With the Fermi level at the valence-band top, the formation energy is 11.24 eV at a charge of −3. By these runs that charge is never stable, and in a larger cell the defect may not keep it.", "N₂ is taken as no richer than at 1000 K and 1 bar, and all else is at 0 K. With the Fermi level less than 0.30 eV above the valence-band top its energy is below zero, so it would form until it had pushed the Fermi level back.", "The charge +1 is stable by only 0.08 eV, which is within this method's error, so it may not be stable at all. Only the nearest neighbours are listed, so longer bonds may be left out. HSE06 often makes so wide a gap too narrow, by a few tenths of an eV or, in the widest, by over 2 eV, so levels may lie further from one edge or both than is given, and one just inside the true gap may be missed. The edges' error also passes into the formation energies of charged states, and of those with a shallow or localised carrier."]}, "run_times": {"this_property": ["Our DFT code, r²SCAN single point (5 atoms, 196 k-points): 4 s on 4 vCPUs (AMD EPYC).", "Our DFT code, HSE06 single point with band energies (5 atoms, 196 k-points, bands at 2 k-points): 14 s on 16 vCPUs (AMD EPYC).", "Our DFT code, r²SCAN single point with band energies (5 atoms, 320 k-points, bands at 4 k-points): 5 s on 4 vCPUs (AMD EPYC).", "Our DFT code, r²SCAN DFPT Γ-point phonons, permittivity and Born charges with their ground state (5 atoms, 288 k-points, further k-points of its own for the field's response): 13 s on 16 vCPUs (AMD EPYC).", "pydefect, finite-size charge corrections, 42 runs: 2 to 5 s each on 4 vCPUs (AMD EPYC), summing to 1.8 min.", "Our DFT code, r²SCAN single point, 8 runs (90 atoms, 1 k-point): from 31 s (charged cell) to 90 s (spin-polarised, charged cell) on 4 vCPUs (Intel Xeon), summing to 8.7 min.", "Its runs, timed or not, include those on the perfect crystal, and any on an element, but not those behind its hull of competing phases."]}}